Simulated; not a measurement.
{"formula": "LiTlTcCl6", "space_group": "P-31c", "property": "lattice thermal conductivity", "of": {"temperature_K": 600}, "method": {"name": "the phonons' Boltzmann equation by relaxation times, with three-phonon and isotope scattering but none by spins, and wave-like tunnelling between branches, on forces from r²SCAN+rVV10", "program": "The DFT code and phono3py 4.13, with our own scripts for the force constants", "known_error": "In our tests near 300 K, some in PBEsol, crystals that were too anharmonic for this method or had imaginary modes came out at 0.3 to 4 times the measured value."}, "notes": ["The crystal is taken as perfectly ordered, and any mixing of its elements on one kind of site, as in a solid solution, would usually lower the conductivity, and greatly if their masses differ widely.", "Tc is taken as one isotope, and the defects that radioactive decay leaves in a real crystal, which lower its conductivity, are left out.", "Wavevectors q are in the reciprocal axes of the conventional cell.", "The vibrations are calculated without spin–orbit coupling, which can shift them with such heavy atoms.", "The remaining notes are on the crystal's structure and ground state.", "Without a U, the gap in r²SCAN+rVV10 of a compound with moments on an open d shell can be several times too narrow.", "r²SCAN+rVV10 can choose the wrong magnetic order, or give one to a crystal that really has none."], "caution": "Some of these results are doubtful; see the notes after them.", "values": {"conductivity_W_per_m_K": null}, "structure": {"cell": {"a": 6.356, "c": 13.76}, "sites": [["Li", "2c", "1/3", "2/3", 0.25], ["Tl", "2b", 0, 0, 0], ["Tc", "2d", "2/3", "1/3", 0.25], ["Cl", "12i", 0.0194, 0.3761, 0.6505]], "relaxed_in": "r²SCAN+rVV10", "starting_structure": "a calculated one from the Alexandria database"}, "ground_state": {"method": "r²SCAN+rVV10", "program": "dft", "energy_above_hull_meV_per_atom": 57, "magnetic_order": "antiferromagnetic"}, "notes_on_the_results": {"notes": ["The conductivity isn't settled, since the fitted force constants give imaginary phonons, among them one of 11i cm⁻¹ at q = (1/3, 0, 0) (in the Brillouin zone of P-31c), with 67% of its kinetic energy on Cl, 16% on Tc and 15% on Tl, so the crystal may be unstable at 0 K in this method, though the error from the fit or the k-points can be as large in a soft mode.", "With the imaginary modes simply left out, phono3py gives 0.46 W/(m K) at 600 K, as a mean over directions, with principal values from 0.40 to 0.49. That is by relaxation times and tunnelling, and without four-phonon scattering. It may be far off, and counts as no value. In our test in DFT, five real crystals with modes of up to 110i cm⁻¹ came out at 0.3 to 1.9 times their measured conductivities.", "The forces are those of the antiferromagnetic state that was calculated, at 0 K. Its spins then have less symmetry than the crystal, so the fit averages the force constants over their domains, and misses the harmonic forces by 0.5%. Heat that the spins carry is left out, and so is their scattering of phonons. That scattering would lower the lattice's part, above all where the spins are disordered. In our test at 300 K, MnF₂, MnO and MnTe, and NiO and Fe₂O₃ with a U, came out at 0.7 to 1.4 times their measured conductivities, but Cr₂O₃ at 3.4 times.", "Its harmonic spectrum, by frozen waves, leaves it unsettled whether any mode is imaginary. The lowest came out at 10i cm⁻¹ at q = (1/3, 0, 0)."]}, "run_times": {"this_property": ["Drawing of randomly displaced supercells: 2 s on 4 vCPUs (Intel Xeon).", "r²SCAN+rVV10 single point, 44 runs (spin-polarised): from 20 s (144 atoms, 1 k-point) to 5.8 min (180 atoms, 2×2×2 k-mesh) on 16 vCPUs, summing to 42 min.", "PBEsol+U single point (36 atoms, 12 k-points, spin-polarised): 12 s on 16 vCPUs (AMD EPYC).", "PBEsol+U relaxation, 2 runs (36 atoms, spin-polarised): 16 s (12 k-points, 6 steps) and 20 s (54 k-points, 2 steps) on 16 vCPUs (AMD EPYC).", "PBEsol+U single point with band energies, 2 runs (36 atoms, 54 k-points, spin-polarised): 34 s (bands at 20 k-points) and 43 s (bands at 47 k-points) on 16 vCPUs (AMD EPYC).", "PBEsol+U DFPT permittivity and Born charges with their ground state (36 atoms, 16 k-points, further k-points of its own for the field's response, spin-polarised): 4.8 min on 16 vCPUs (AMD EPYC).", "phono3py, harmonic phonons, after a fit of force constants to given forces (18 atoms, 405 q-points): 65 s on 16 vCPUs (AMD EPYC).", "phono3py, phonon Boltzmann transport by relaxation times with three-phonon scattering, after a fit of force constants to given forces (18 atoms, 405 q-points): 2.1 min on 16 vCPUs (AMD EPYC).", "Together these used 14 vCPU-hours."]}}